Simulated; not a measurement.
{"material": "Be on InP(001)", "family": "semiconductors under one contact", "design": {"semiconductor": "InP", "face": "(001)", "contact": "Be"}, "name": "Be on InP(001)", "semiconductor": "InP", "semiconductor_face": "(001)", "contact": "Be", "contact_structure": "hcp", "contact_space_group": "P6_3/mmc", "spin": "none, so any magnetic order is left out", "terminating_element": null, "segregated_element": null, "method": "Periodic cells of alternating semiconductor and contact, each with two interfaces and its own orientation of the contact, which takes the strain. The learned potential PET-MAD chose each cell's endings and arrangement. Our DFT code then relaxed all but the semiconductor's middle in r²SCAN (PAW, 480 eV). A barrier joins r²SCAN's Fermi level to the bulk's HSE06 band edges through the electrostatic potential in that middle, with spin–orbit coupling in the valence edge. It and the interface energy are means of the cell's two interfaces. The interface energy is against the bulk semiconductor and the strained contact, whose strain energy is the learned potential's, at the chemical potentials given, which are in the middle of any range that is left free, and against the pure element for any added atoms. That with no reservoir has each cell at the potentials that favour it least, of those that the two crystals allow. A relaxation has settled once its forces are under 0.12 eV/Å and the next step promises under 0.03 eV, or once they are under 0.35 eV/Å and two steps have gained under 0.03 eV.", "check_against_measurements": {"summary": "The calculated electron barriers were compared with 84 published values, for cleanly laid metals and a few silicides on 16 semiconductors, and their difference between two semiconductors under one contact was 0.42 eV off (root mean square), or 0.38 eV without two partly finished cases. Diamond, SiC, GaN and ZnO were then set aside, as their barriers had been 0.6 to 1.2 eV off in separate checks of changing the contact, and on the other eleven it was 0.30 eV off, against 0.58 eV for predicting none, with barriers that were 0.16 eV too low on average, and nearly 0.4 eV on ZnS, ZnTe and CdTe. The difference between two contacts on one III–V crystal was worse than predicting none, and so was that between two nitrides or other such compounds on Si or Ge. On Ge, counting a later comparison, six of the seven contacts that were calculated under 0.35 eV measure 0.49 to 0.60. The ordered alloys, InAs, GaSb, AlSb, AlP, BP, BAs, BeTe, CdSe, the polar faces of CdS, compound contacts on any of these but Si and Ge, hole barriers, interface energies and the effect of changing the face are unchecked.", "properties": {"electron barrier": {"bar": "missed, with an error in a change of 0.42 eV, against a bar of 0.40 and 1.50 for predicting no change, once two partly finished cases are counted", "least_change_taken_as_resolved": "0.45 eV"}}, "failed": {"a barrier's change between two contacts on one III–V crystal": "an error in a change of 0.22 eV, against a bar of 0.40 and 0.17 for predicting no change", "a barrier's change between two nitrides or other such compounds on Si or Ge": "an error in a change of 0.36 eV, against a bar of 0.40 and 0.26 for predicting no change"}}, "notes": ["every interface is clean and at 0 K; the search lets the outer 3 to 4 Å of each crystal mix, which for a reactive metal can take up most or all of the contact, as that may be only 11 Å thick", "the search is short and can miss the lowest arrangement, and the barriers have no image lowering or band bending", "the k-mesh is shifted to leave out the zone's centre, so states at a band's very edge aren't sampled; a negative barrier means that the Fermi level lies in the band, and its size is rough", "VASP supplied the band edges' small steps from the k-mesh to the true extrema, and the spin–orbit shift"], "caution": "Some of these results are doubtful; see the notes after them.", "electron_barrier_eV": 0.08, "hole_barrier_eV": 1.26, "hse06_band_gap_eV": 1.34, "interface_energy_J_per_m2": 1.44, "interface_energy_with_no_reservoir_J_per_m2": 1.61, "values_are": "means over the cells", "cells_without_a_result": 0, "barrier_standard_error_eV": 0.08, "barrier_standard_error_is": "from the 0.14 eV by which such a contact's cells usually scatter", "chemical_potentials_against_the_elements_eV": {"In": -0.38, "P": -0.38, "Be": 0.0}, "cells": [{"contact_face": "(10-11)", "contact_strains_percent": [5.3, 2.6], "area_angstrom2": 69.7, "formula": "Be112In32P36", "electron_barrier_eV": 0.02, "hole_barrier_eV": 1.32, "interface_energy_J_per_m2": 1.38, "rough_electron_barriers_at_the_semiconductors_upper_and_lower_faces_from_the_field_in_its_middle_eV": [0.12, -0.08], "k_mesh": [4, 4, 1], "largest_force_eV_per_angstrom": 0.066, "relaxation_settled": true, "thickest_mixed_layer_angstrom": 0.0, "contact_atoms": 112, "contact_atoms_over_3.6_angstrom_from_the_semiconductors": 75, "structure_from_the_learned_potential": {"lattice_angstrom": [[-8.349, 0.0, 0.0], [-4.174, -8.349, 0.0], [2.77, 3.974, 38.921]], "species": ["Be", "Be", "Be", "Be", "Be", "Be", "Be", "Be", "Be", "Be", "Be", "Be", "Be", "Be", "Be", "Be", "Be", "Be", "Be", "Be", "Be", "Be", "Be", "Be", "Be", "Be", "Be", "Be", "P", "P", "P", "P", "In", "In", "In", "In", "P", "P", "P", "P", "In", "In", "In", "In", "P", "P", "P", "P", "In", "In", "In", "In", "P", "P", "P", "P", "In", "In", "In", "In", "P", "P", "P", "P", "In", "In", "In", "In", "P", "P", "P", "P", "In", "In", "In", "In", "P", "P", "P", "P", "In", "In", "In", "In", "P", "P", "P", "P", "In", "In", "In", "In", "P", "P", "P", "P", "Be", "Be", "Be", "Be", "Be", "Be", "Be", "Be", "Be", "Be", "Be", "Be", "Be", "Be", "Be", "Be", "Be", "Be", "Be", "Be", "Be", "Be", "Be", "Be", "Be", "Be", "Be", "Be", "Be", "Be", "Be", "Be", "Be", "Be", "Be", "Be", "Be", "Be", "Be", "Be", "Be", "Be", "Be", "Be", "Be", "Be", "Be", "Be", "Be", "Be", "Be", "Be", "Be", "Be", "Be", "Be", "Be", "Be", "Be", "Be", "Be", "Be", "Be", "Be", "Be", "Be", "Be", "Be", "Be", "Be", "Be", "Be", "Be", "Be", "Be", "Be", "Be", "Be", "Be", "Be", "Be", "Be", "Be", "Be"], "cartesian_positions_angstrom": [[-6.378, -0.709, -15.381], [-6.381, -7.853, -15.376], [-6.366, -3.04, -15.363], [-6.364, -5.513, -15.358], [-2.172, -1.892, -15.343], [-10.531, -6.649, -15.337], [-2.222, -4.27, -15.258], [-8.274, -1.904, -15.093], [-8.284, -6.645, -15.091], [-4.118, -5.468, -15.042], [-4.119, -7.881, -15.05], [-4.126, -0.674, -15.041], [-4.125, -3.093, -15.026], [-8.289, -4.27, -15.019], [-5.483, -4.312, -13.64], [-5.363, -6.676, -13.621], [-5.335, -1.895, -13.58], [-9.572, -7.84, -13.58], [-9.554, -5.471, -13.582], [-9.54, -3.068, -13.576], [-1.199, -0.699, -13.576], [-3.136, -1.755, -13.439], [-11.507, -6.815, -13.419], [-7.336, -5.415, -13.383], [-7.314, -3.124, -13.369], [-7.298, -0.738, -13.374], [-7.32, -7.816, -13.367], [-3.298, -4.192, -13.086], [-8.461, -1.928, -11.946], [-8.453, -6.584, -11.943], [-4.204, -5.848, -11.883], [-4.087, -2.507, -11.766], [-6.304, -2.133, -10.419], [-6.343, -6.215, -10.392], [-10.523, -6.299, -10.321], [-2.111, -2.035, -10.237], [-6.262, -0.058, -8.901], [-6.31, -4.169, -8.87], [-6.238, -8.273, -8.86], [-10.392, -4.192, -8.86], [0.021, 0.004, -7.369], [-4.176, -0.002, -7.39], [-8.353, -4.183, -7.336], [-4.176, -4.175, -7.418], [-4.17, -6.249, -5.928], [-8.35, -6.28, -5.909], [-8.35, -2.082, -5.911], [-4.174, -2.096, -5.937], [-6.262, -2.087, -4.428], [-2.087, -2.087, -4.428], [-6.262, -6.262, -4.428], [-10.436, -6.262, -4.428], [-10.436, -8.349, -2.952], [-6.262, -8.349, -2.952], [-6.262, -4.174, -2.952], [-2.087, -4.174, -2.952], [-4.174, -4.174, -1.476], [-8.349, -4.174, -1.476], [0.0, 0.0, -1.476], [-4.174, 0.0, -1.476], [-4.174, -2.087, 0.0], [-8.349, -2.087, 0.0], [-4.174, -6.262, 0.0], [-8.349, -6.262, 0.0], [-10.436, -6.262, 1.476], [-6.262, -6.262, 1.476], [-6.262, -2.087, 1.476], [-2.087, -2.087, 1.476], [-2.087, -4.174, 2.952], [-6.262, -4.174, 2.952], [-10.436, -8.349, 2.952], [-6.262, -8.349, 2.952], [-4.174, 0.0, 4.428], [0.0, 0.0, 4.428], [-4.174, -4.174, 4.428], [-8.349, -4.174, 4.428], [-8.376, -6.262, 5.959], [-4.162, -6.262, 5.903], [-4.176, -2.08, 5.908], [-8.351, -2.096, 5.908], [-2.09, -2.121, 7.361], [-6.264, -2.051, 7.361], [-10.484, -6.259, 7.437], [-6.236, -6.26, 7.36], [-6.221, -4.145, 8.822], [-2.044, -0.028, 8.822], [-6.353, -0.024, 8.924], [-2.185, -4.147, 8.925], [-8.343, -4.271, 10.184], [-8.339, -8.247, 10.186], [-8.44, -0.146, 10.492], [-4.271, -4.024, 10.498], [-8.158, -6.258, 11.674], [-3.984, -1.751, 11.986], [-8.164, -2.42, 11.989], [-3.98, -6.262, 11.978], [-5.178, -0.397, 13.341], [-9.382, -6.251, 13.34], [-9.356, -3.766, 13.348], [-5.212, -5.071, 13.341], [-5.211, -7.44, 13.349], [-1.026, -1.399, 13.39], [-5.198, -2.762, 13.392], [-7.149, -6.257, 13.559], [-2.916, -5.076, 13.606], [-11.266, -7.431, 13.609], [-7.087, -3.812, 13.625], [-2.909, -0.344, 13.629], [-7.112, -1.504, 13.657], [-2.938, -2.656, 13.66], [-8.396, -5.036, 14.999], [-8.396, -7.475, 15.0], [-4.223, -3.899, 15.022], [-8.398, -0.263, 15.024], [-4.229, -6.256, 15.087], [-4.217, -1.498, 15.103], [-8.393, -2.664, 15.105], [-10.323, -6.255, 15.315], [-6.148, -2.652, 15.351], [-6.14, -5.096, 15.342], [-1.973, -1.509, 15.355], [-6.14, -7.414, 15.344], [-6.119, -0.306, 15.352], [-1.944, -3.857, 15.353], [-3.272, -0.287, 16.746], [-11.62, -7.448, 16.744], [-7.445, -6.255, 16.731], [-3.27, -2.688, 16.755], [-7.444, -1.477, 16.756], [-3.272, -5.067, 16.742], [-7.446, -3.878, 16.745], [-0.997, -0.294, 17.065], [-9.348, -7.446, 17.048], [-5.183, -6.256, 17.075], [-9.349, -2.672, 17.087], [-5.175, -1.492, 17.085], [-9.348, -5.067, 17.048], [-5.171, -3.871, 17.063], [-2.309, -1.479, 18.454], [-6.481, -0.288, 18.443], [-6.482, -7.455, 18.447], [-2.307, -3.88, 18.44], [-6.484, -2.684, 18.452], [-10.656, -6.259, 18.443], [-6.482, -5.06, 18.446], [-8.391, -1.48, 18.775], [-4.214, -0.29, 18.772], [-4.216, -7.453, 18.775], [-8.388, -3.877, 18.774], [-4.215, -2.687, 18.774], [-8.391, -6.257, 18.756], [-4.214, -5.067, 18.776], [-1.347, -2.684, 20.149], [-5.522, -1.484, 20.147], [-1.347, -0.294, 20.159], [-9.7, -5.069, 20.14], [-5.527, -3.875, 20.145], [-9.697, -7.453, 20.144], [-5.521, -6.26, 20.155], [-7.431, -2.672, 20.476], [-3.255, -1.484, 20.474], [-7.432, -0.296, 20.481], [-7.431, -5.06, 20.475], [-3.256, -3.882, 20.476], [-7.432, -7.458, 20.472], [-3.256, -6.27, 20.475], [-8.743, -3.867, 21.846], [-4.56, -2.678, 21.836], [-8.737, -1.481, 21.873], [-8.732, -6.265, 21.836], [-4.566, -5.074, 21.851], [-4.573, -0.3, 21.853], [-4.561, -7.467, 21.876], [-6.468, -3.864, 22.173], [-2.296, -2.691, 22.163], [-6.471, -1.477, 22.182], [-6.469, -6.262, 22.171], [-10.639, -5.08, 22.168], [-2.291, -0.3, 22.189], [-10.643, -7.468, 22.181]]}, "structure_relaxed_in_r2scan": {"lattice_angstrom": [[-8.349, 0.0, 0.0], [-4.174, -8.349, 0.0], [2.759, 3.955, 38.89]], "species": ["Be", "Be", "Be", "Be", "Be", "Be", "Be", "Be", "Be", "Be", "Be", "Be", "Be", "Be", "Be", "Be", "Be", "Be", "Be", "Be", "Be", "Be", "Be", "Be", "Be", "Be", "Be", "Be", "P", "P", "P", "P", "In", "In", "In", "In", "P", "P", "P", "P", "In", "In", "In", "In", "P", "P", "P", "P", "In", "In", "In", "In", "P", "P", "P", "P", "In", "In", "In", "In", "P", "P", "P", "P", "In", "In", "In", "In", "P", "P", "P", "P", "In", "In", "In", "In", "P", "P", "P", "P", "In", "In", "In", "In", "P", "P", "P", "P", "In", "In", "In", "In", "P", "P", "P", "P", "Be", "Be", "Be", "Be", "Be", "Be", "Be", "Be", "Be", "Be", "Be", "Be", "Be", "Be", "Be", "Be", "Be", "Be", "Be", "Be", "Be", "Be", "Be", "Be", "Be", "Be", "Be", "Be", "Be", "Be", "Be", "Be", "Be", "Be", "Be", "Be", "Be", "Be", "Be", "Be", "Be", "Be", "Be", "Be", "Be", "Be", "Be", "Be", "Be", "Be", "Be", "Be", "Be", "Be", "Be", "Be", "Be", "Be", "Be", "Be", "Be", "Be", "Be", "Be", "Be", "Be", "Be", "Be", "Be", "Be", "Be", "Be", "Be", "Be", "Be", "Be", "Be", "Be", "Be", "Be", "Be", "Be", "Be", "Be"], "cartesian_positions_angstrom": [[-6.388, -0.688, -15.386], [-6.398, -7.832, -15.385], [-6.371, -3.0, -15.362], [-6.37, -5.516, -15.368], [-2.18, -1.894, -15.329], [-10.534, -6.615, -15.33], [-2.254, -4.258, -15.243], [-8.282, -1.896, -15.091], [-8.28, -6.631, -15.089], [-4.116, -5.468, -15.03], [-4.13, -7.874, -15.04], [-4.127, -0.652, -15.03], [-4.129, -3.073, -15.022], [-8.298, -4.26, -15.01], [-5.497, -4.271, -13.698], [-5.36, -6.667, -13.643], [-5.346, -1.871, -13.63], [-9.576, -7.85, -13.587], [-9.564, -5.462, -13.604], [-9.562, -3.051, -13.596], [-1.216, -0.67, -13.591], [-3.151, -1.705, -13.427], [-11.512, -6.849, -13.434], [-7.332, -5.413, -13.413], [-7.335, -3.124, -13.398], [-7.305, -0.734, -13.394], [-7.317, -7.783, -13.395], [-3.318, -4.209, -13.092], [-8.436, -1.931, -11.962], [-8.448, -6.564, -11.961], [-4.165, -5.885, -11.86], [-4.14, -2.546, -11.787], [-6.315, -2.142, -10.393], [-6.329, -6.216, -10.409], [-10.51, -6.333, -10.304], [-2.127, -2.039, -10.284], [-6.242, -0.07, -8.86], [-6.292, -4.186, -8.852], [-6.231, -8.285, -8.868], [-10.382, -4.189, -8.87], [0.022, -0.003, -7.376], [-4.151, -0.006, -7.388], [-8.346, -4.184, -7.349], [-4.155, -4.181, -7.424], [-4.17, -6.255, -5.913], [-8.349, -6.278, -5.895], [-8.351, -2.086, -5.896], [-4.168, -2.1, -5.917], [-6.262, -2.087, -4.428], [-2.087, -2.087, -4.428], [-6.262, -6.262, -4.428], [-10.436, -6.262, -4.428], [-10.436, -8.349, -2.952], [-6.262, -8.349, -2.952], [-6.262, -4.174, -2.952], [-2.087, -4.174, -2.952], [-4.174, -4.174, -1.476], [-8.349, -4.174, -1.476], [0.0, 0.0, -1.476], [-4.174, 0.0, -1.476], [-4.174, -2.087, 0.0], [-8.349, -2.087, 0.0], [-4.174, -6.262, 0.0], [-8.349, -6.262, 0.0], [-10.436, -6.262, 1.476], [-6.262, -6.262, 1.476], [-6.262, -2.087, 1.476], [-2.087, -2.087, 1.476], [-2.087, -4.174, 2.952], [-6.262, -4.174, 2.952], [-10.436, -8.349, 2.952], [-6.262, -8.349, 2.952], [-4.174, 0.0, 4.428], [0.0, 0.0, 4.428], [-4.174, -4.174, 4.428], [-8.349, -4.174, 4.428], [-8.394, -6.262, 5.951], [-4.165, -6.262, 5.893], [-4.189, -2.078, 5.896], [-8.362, -2.096, 5.895], [-2.102, -2.129, 7.374], [-6.278, -2.043, 7.377], [-10.503, -6.262, 7.479], [-6.243, -6.262, 7.364], [-6.232, -4.147, 8.808], [-2.059, -0.028, 8.81], [-6.417, -0.033, 8.955], [-2.232, -4.14, 8.948], [-8.364, -4.267, 10.174], [-8.369, -8.25, 10.17], [-8.535, -0.147, 10.587], [-4.346, -4.013, 10.574], [-8.138, -6.26, 11.654], [-3.95, -1.687, 12.03], [-8.125, -2.472, 12.026], [-3.912, -6.251, 11.998], [-5.158, -0.392, 13.369], [-9.371, -6.234, 13.33], [-9.34, -3.762, 13.369], [-5.18, -5.071, 13.341], [-5.181, -7.428, 13.336], [-1.005, -1.392, 13.384], [-5.186, -2.756, 13.386], [-7.137, -6.256, 13.558], [-2.876, -5.07, 13.652], [-11.226, -7.423, 13.657], [-7.064, -3.827, 13.646], [-2.887, -0.334, 13.648], [-7.095, -1.513, 13.687], [-2.919, -2.646, 13.692], [-8.378, -5.037, 14.982], [-8.384, -7.456, 14.984], [-4.213, -3.898, 15.002], [-8.382, -0.256, 15.003], [-4.21, -6.247, 15.079], [-4.2, -1.509, 15.103], [-8.381, -2.64, 15.1], [-10.299, -6.248, 15.313], [-6.132, -2.654, 15.348], [-6.127, -5.107, 15.333], [-1.959, -1.503, 15.352], [-6.126, -7.406, 15.335], [-6.094, -0.321, 15.356], [-1.921, -3.829, 15.365], [-3.26, -0.288, 16.725], [-11.609, -7.434, 16.723], [-7.425, -6.249, 16.723], [-3.257, -2.666, 16.746], [-7.425, -1.482, 16.748], [-3.256, -5.066, 16.724], [-7.434, -3.872, 16.724], [-0.982, -0.283, 17.056], [-9.332, -7.439, 17.028], [-5.171, -6.257, 17.061], [-9.341, -2.658, 17.076], [-5.162, -1.503, 17.075], [-9.332, -5.058, 17.036], [-5.155, -3.865, 17.052], [-2.299, -1.476, 18.45], [-6.476, -0.29, 18.415], [-6.482, -7.447, 18.429], [-2.306, -3.877, 18.413], [-6.477, -2.676, 18.438], [-10.645, -6.256, 18.427], [-6.473, -5.056, 18.428], [-8.385, -1.49, 18.773], [-4.206, -0.29, 18.778], [-4.214, -7.454, 18.77], [-8.382, -3.872, 18.777], [-4.213, -2.687, 18.77], [-8.39, -6.263, 18.745], [-4.21, -5.075, 18.776], [-1.354, -2.678, 20.131], [-5.524, -1.484, 20.13], [-1.354, -0.302, 20.139], [-9.703, -5.075, 20.117], [-5.53, -3.873, 20.121], [-9.702, -7.452, 20.12], [-5.52, -6.255, 20.143], [-7.438, -2.676, 20.466], [-3.256, -1.5, 20.474], [-7.429, -0.302, 20.484], [-7.427, -5.062, 20.48], [-3.25, -3.892, 20.482], [-7.437, -7.455, 20.468], [-3.262, -6.278, 20.465], [-8.764, -3.875, 21.825], [-4.575, -2.675, 21.814], [-8.754, -1.488, 21.857], [-8.747, -6.277, 21.816], [-4.587, -5.089, 21.835], [-4.6, -0.305, 21.824], [-4.582, -7.472, 21.857], [-6.471, -3.852, 22.166], [-2.302, -2.696, 22.152], [-6.474, -1.488, 22.173], [-6.48, -6.268, 22.155], [-10.64, -5.104, 22.162], [-2.3, -0.311, 22.189], [-10.654, -7.471, 22.171]]}}, {"contact_face": "(0001)", "contact_strains_percent": [4.3, 0.4], "area_angstrom2": 69.7, "formula": "Be120In32P36", "electron_barrier_eV": 0.08, "hole_barrier_eV": 1.25, "interface_energy_J_per_m2": 1.61, "k_mesh": [4, 4, 1], "largest_force_eV_per_angstrom": 0.037, "relaxation_settled": true, "thickest_mixed_layer_angstrom": 0.0, "contact_atoms": 120, "contact_atoms_over_3.6_angstrom_from_the_semiconductors": 84, "structure_from_the_learned_potential": {"lattice_angstrom": [[8.349, 0.0, 0.0], [0.0, 8.349, 0.0], [3.149, 3.989, 39.573]], "species": ["Be", "Be", "Be", "Be", "Be", "Be", "Be", "Be", "Be", "Be", "Be", "Be", "Be", "Be", "Be", "Be", "Be", "Be", "Be", "Be", "Be", "Be", "Be", "Be", "Be", "Be", "Be", "Be", "Be", "Be", "P", "P", "P", "P", "In", "In", "In", "In", "P", "P", "P", "P", "In", "In", "In", "In", "P", "P", "P", "P", "In", "In", "In", "In", "P", "P", "P", "P", "In", "In", "In", "In", "P", "P", "P", "P", "In", "In", "In", "In", "P", "P", "P", "P", "In", "In", "In", "In", "P", "P", "P", "P", "In", "In", "In", "In", "P", "P", "P", "P", "In", "In", "In", "In", "P", "P", "P", "P", "Be", "Be", "Be", "Be", "Be", "Be", "Be", "Be", "Be", "Be", "Be", "Be", "Be", "Be", "Be", "Be", "Be", "Be", "Be", "Be", "Be", "Be", "Be", "Be", "Be", "Be", "Be", "Be", "Be", "Be", "Be", "Be", "Be", "Be", "Be", "Be", "Be", "Be", "Be", "Be", "Be", "Be", "Be", "Be", "Be", "Be", "Be", "Be", "Be", "Be", "Be", "Be", "Be", "Be", "Be", "Be", "Be", "Be", "Be", "Be", "Be", "Be", "Be", "Be", "Be", "Be", "Be", "Be", "Be", "Be", "Be", "Be", "Be", "Be", "Be", "Be", "Be", "Be", "Be", "Be", "Be", "Be", "Be", "Be", "Be", "Be", "Be", "Be", "Be", "Be"], "cartesian_positions_angstrom": [[7.852, 1.546, -15.366], [3.963, 2.645, -15.361], [0.578, 6.003, -15.358], [6.718, 5.445, -15.356], [7.285, 7.684, -15.347], [5.035, 7.094, -15.34], [3.392, 0.429, -15.339], [5.633, 0.998, -15.329], [6.187, 3.202, -15.331], [1.139, 8.221, -15.323], [2.808, 6.547, -15.318], [2.288, 4.334, -15.309], [4.496, 4.865, -15.313], [1.744, 2.088, -15.312], [0.036, 3.785, -15.299], [5.99, 8.051, -13.6], [7.57, 6.449, -13.603], [2.108, 0.81, -13.583], [4.357, 1.311, -13.572], [0.482, 2.531, -13.573], [5.451, 5.779, -13.554], [7.123, 4.217, -13.549], [3.718, 7.551, -13.546], [2.701, 3.057, -13.533], [6.619, 1.961, -13.52], [1.026, 4.683, -13.511], [4.932, 3.575, -13.498], [1.472, 6.965, -13.498], [8.214, 0.257, -13.49], [3.277, 5.311, -13.489], [0.328, 5.855, -11.873], [4.032, 2.436, -11.837], [4.26, 6.458, -11.833], [8.117, 1.557, -11.806], [6.44, 6.241, -10.449], [1.904, 2.148, -10.394], [6.096, 2.084, -10.304], [2.242, 6.28, -10.239], [6.281, 4.195, -8.892], [6.249, 8.303, -8.89], [2.1, 0.064, -8.873], [2.073, 4.168, -8.825], [4.191, 4.151, -7.384], [4.178, 8.321, -7.374], [-0.016, 4.197, -7.354], [-0.007, 8.372, -7.402], [4.171, 6.236, -5.917], [4.187, 2.066, -5.92], [-0.003, 6.292, -5.917], [-0.002, 2.094, -5.918], [6.262, 2.087, -4.428], [6.262, 6.262, -4.428], [2.087, 2.087, -4.428], [2.087, 6.262, -4.428], [6.262, 4.174, -2.952], [6.262, 0.0, -2.952], [2.087, 4.174, -2.952], [2.087, 0.0, -2.952], [0.0, 8.349, -1.476], [0.0, 4.174, -1.476], [4.174, 8.349, -1.476], [4.174, 4.174, -1.476], [0.0, 2.087, 0.0], [0.0, 6.262, 0.0], [4.174, 2.087, 0.0], [4.174, 6.262, 0.0], [2.087, 6.262, 1.476], [2.087, 2.087, 1.476], [6.262, 6.262, 1.476], [6.262, 2.087, 1.476], [2.087, 0.0, 2.952], [2.087, 4.174, 2.952], [6.262, 0.0, 2.952], [6.262, 4.174, 2.952], [4.174, 4.174, 4.428], [4.174, 8.349, 4.428], [0.0, 4.174, 4.428], [0.0, 0.0, 4.428], [4.195, 6.249, 5.92], [4.165, 2.089, 5.917], [0.025, 6.266, 5.917], [-0.034, 2.091, 5.917], [6.236, 2.093, 7.403], [6.289, 6.26, 7.373], [2.062, 2.104, 7.352], [2.11, 6.248, 7.383], [2.081, 0.016, 8.824], [6.189, 8.336, 8.875], [6.304, 4.188, 8.889], [2.063, 4.158, 8.89], [8.32, 8.189, 10.243], [4.173, 4.335, 10.303], [4.1, 0.178, 10.392], [0.015, 3.99, 10.444], [4.699, 2.315, 11.805], [8.136, 6.171, 11.834], [3.809, 6.4, 11.835], [0.411, 1.762, 11.871], [0.941, 7.154, 13.485], [5.996, 2.213, 13.49], [7.641, 0.607, 13.496], [2.672, 5.5, 13.498], [1.572, 1.053, 13.51], [4.292, 3.812, 13.516], [3.197, 7.73, 13.532], [7.044, 6.715, 13.546], [2.032, 3.304, 13.544], [0.473, 4.98, 13.554], [4.937, 6.072, 13.57], [3.722, 1.601, 13.573], [5.443, 8.324, 13.583], [8.151, 2.859, 13.598], [6.548, 4.441, 13.599], [2.464, 2.043, 15.298], [4.162, 0.335, 15.31], [1.916, 8.138, 15.307], [1.382, 5.934, 15.315], [8.051, 7.619, 15.319], [6.38, 0.94, 15.323], [5.252, 4.796, 15.327], [3.047, 4.24, 15.325], [5.821, 7.035, 15.337], [7.504, 5.391, 15.342], [6.914, 3.143, 15.343], [0.806, 3.71, 15.353], [0.249, 1.501, 15.36], [3.605, 6.465, 15.364], [4.705, 2.577, 15.368], [0.977, 7.207, 17.099], [7.103, 6.652, 17.117], [4.874, 6.092, 17.122], [2.647, 5.531, 17.112], [1.526, 1.084, 17.108], [7.654, 0.531, 17.114], [5.428, 8.321, 17.117], [3.206, 7.753, 17.111], [2.093, 3.302, 17.114], [8.211, 2.755, 17.127], [5.982, 2.197, 17.117], [3.753, 1.63, 17.114], [0.417, 4.984, 17.119], [6.543, 4.43, 17.122], [4.317, 3.862, 17.119], [8.046, 7.596, 18.893], [5.821, 7.037, 18.898], [3.594, 6.481, 18.902], [1.366, 5.927, 18.89], [0.253, 1.473, 18.9], [6.375, 0.916, 18.898], [4.149, 0.356, 18.896], [1.924, 8.151, 18.888], [0.808, 3.701, 18.898], [6.93, 3.14, 18.897], [4.704, 2.583, 18.903], [2.478, 2.026, 18.891], [7.487, 5.369, 18.901], [5.259, 4.813, 18.898], [3.036, 4.254, 18.893], [0.975, 7.204, 20.675], [7.097, 6.646, 20.673], [4.872, 6.092, 20.68], [2.646, 5.536, 20.671], [1.528, 1.083, 20.672], [7.651, 0.525, 20.681], [5.426, 8.317, 20.685], [3.202, 7.762, 20.679], [2.088, 3.308, 20.674], [8.208, 2.752, 20.674], [5.982, 2.193, 20.683], [3.756, 1.637, 20.672], [0.417, 4.982, 20.678], [6.541, 4.419, 20.676], [4.312, 3.865, 20.681], [8.048, 7.591, 22.46], [5.826, 7.033, 22.463], [3.599, 6.487, 22.459], [1.368, 5.922, 22.453], [0.246, 1.472, 22.454], [6.373, 0.913, 22.476], [4.147, 0.364, 22.465], [1.928, 8.147, 22.455], [0.799, 3.695, 22.451], [6.926, 3.136, 22.456], [4.698, 2.584, 22.461], [2.475, 2.029, 22.444], [7.488, 5.365, 22.453], [5.258, 4.81, 22.458], [3.032, 4.258, 22.457]]}, "structure_relaxed_in_r2scan": {"lattice_angstrom": [[8.349, 0.0, 0.0], [0.0, 8.349, 0.0], [3.16, 3.991, 39.538]], "species": ["Be", "Be", "Be", "Be", "Be", "Be", "Be", "Be", "Be", "Be", "Be", "Be", "Be", "Be", "Be", "Be", "Be", "Be", "Be", "Be", "Be", "Be", "Be", "Be", "Be", "Be", "Be", "Be", "Be", "Be", "P", "P", "P", "P", "In", "In", "In", "In", "P", "P", "P", "P", "In", "In", "In", "In", "P", "P", "P", "P", "In", "In", "In", "In", "P", "P", "P", "P", "In", "In", "In", "In", "P", "P", "P", "P", "In", "In", "In", "In", "P", "P", "P", "P", "In", "In", "In", "In", "P", "P", "P", "P", "In", "In", "In", "In", "P", "P", "P", "P", "In", "In", "In", "In", "P", "P", "P", "P", "Be", "Be", "Be", "Be", "Be", "Be", "Be", "Be", "Be", "Be", "Be", "Be", "Be", "Be", "Be", "Be", "Be", "Be", "Be", "Be", "Be", "Be", "Be", "Be", "Be", "Be", "Be", "Be", "Be", "Be", "Be", "Be", "Be", "Be", "Be", "Be", "Be", "Be", "Be", "Be", "Be", "Be", "Be", "Be", "Be", "Be", "Be", "Be", "Be", "Be", "Be", "Be", "Be", "Be", "Be", "Be", "Be", "Be", "Be", "Be", "Be", "Be", "Be", "Be", "Be", "Be", "Be", "Be", "Be", "Be", "Be", "Be", "Be", "Be", "Be", "Be", "Be", "Be", "Be", "Be", "Be", "Be", "Be", "Be", "Be", "Be", "Be", "Be", "Be", "Be"], "cartesian_positions_angstrom": [[7.856, 1.558, -15.367], [3.953, 2.646, -15.359], [0.567, 6.007, -15.358], [6.716, 5.46, -15.349], [7.281, 7.7, -15.349], [5.032, 7.101, -15.34], [3.397, 0.437, -15.329], [5.634, 1.011, -15.336], [6.185, 3.205, -15.325], [1.132, 8.227, -15.309], [2.803, 6.559, -15.305], [2.292, 4.338, -15.288], [4.498, 4.872, -15.3], [1.737, 2.094, -15.311], [0.033, 3.783, -15.292], [5.993, 8.061, -13.639], [7.571, 6.453, -13.621], [2.121, 0.802, -13.612], [4.365, 1.304, -13.585], [0.471, 2.513, -13.593], [5.451, 5.783, -13.569], [7.104, 4.224, -13.587], [3.718, 7.554, -13.559], [2.708, 3.056, -13.549], [6.621, 1.944, -13.562], [1.032, 4.677, -13.509], [4.935, 3.558, -13.52], [1.466, 6.955, -13.518], [8.198, 0.261, -13.504], [3.276, 5.32, -13.489], [0.315, 5.833, -11.884], [4.028, 2.439, -11.848], [4.269, 6.484, -11.837], [8.138, 1.552, -11.812], [6.434, 6.224, -10.455], [1.909, 2.155, -10.393], [6.112, 2.077, -10.328], [2.244, 6.293, -10.257], [6.277, 4.18, -8.885], [6.26, 8.297, -8.896], [2.1, 0.065, -8.861], [2.076, 4.181, -8.826], [4.19, 4.148, -7.388], [4.187, 8.317, -7.386], [-0.011, 4.194, -7.362], [-0.006, 8.37, -7.405], [4.172, 6.236, -5.904], [4.186, 2.064, -5.909], [-0.004, 6.289, -5.904], [-0.002, 2.095, -5.904], [6.262, 2.087, -4.428], [6.262, 6.262, -4.428], [2.087, 2.087, -4.428], [2.087, 6.262, -4.428], [6.262, 4.174, -2.952], [6.262, 0.0, -2.952], [2.087, 4.174, -2.952], [2.087, 0.0, -2.952], [0.0, 8.349, -1.476], [0.0, 4.174, -1.476], [4.174, 8.349, -1.476], [4.174, 4.174, -1.476], [0.0, 2.087, 0.0], [0.0, 6.262, 0.0], [4.174, 2.087, 0.0], [4.174, 6.262, 0.0], [2.087, 6.262, 1.476], [2.087, 2.087, 1.476], [6.262, 6.262, 1.476], [6.262, 2.087, 1.476], [2.087, 0.0, 2.952], [2.087, 4.174, 2.952], [6.262, 0.0, 2.952], [6.262, 4.174, 2.952], [4.174, 4.174, 4.428], [4.174, 8.349, 4.428], [0.0, 4.174, 4.428], [0.0, 0.0, 4.428], [4.195, 6.251, 5.909], [4.164, 2.089, 5.904], [0.021, 6.264, 5.906], [-0.03, 2.092, 5.907], [6.236, 2.094, 7.407], [6.289, 6.251, 7.39], [2.066, 2.099, 7.365], [2.111, 6.248, 7.389], [2.077, 0.01, 8.83], [6.196, 8.339, 8.865], [6.298, 4.178, 8.901], [2.072, 4.16, 8.888], [8.316, 8.191, 10.266], [4.169, 4.324, 10.339], [4.105, 0.177, 10.394], [0.023, 4.002, 10.456], [4.687, 2.296, 11.827], [8.126, 6.165, 11.842], [3.827, 6.413, 11.859], [0.414, 1.778, 11.894], [0.931, 7.155, 13.499], [5.991, 2.226, 13.509], [7.643, 0.612, 13.531], [2.692, 5.494, 13.526], [1.565, 1.046, 13.522], [4.309, 3.805, 13.576], [3.188, 7.72, 13.557], [7.049, 6.705, 13.565], [2.022, 3.324, 13.589], [0.469, 4.977, 13.583], [4.949, 6.058, 13.602], [3.738, 1.602, 13.609], [5.448, 8.304, 13.623], [8.148, 2.858, 13.638], [6.539, 4.435, 13.651], [2.462, 2.045, 15.304], [4.157, 0.336, 15.324], [1.909, 8.139, 15.303], [1.382, 5.934, 15.311], [8.042, 7.618, 15.318], [6.367, 0.945, 15.327], [5.242, 4.792, 15.355], [3.041, 4.242, 15.331], [5.817, 7.029, 15.339], [7.499, 5.394, 15.352], [6.897, 3.143, 15.356], [0.792, 3.708, 15.368], [0.243, 1.509, 15.368], [3.604, 6.469, 15.372], [4.69, 2.565, 15.382], [0.972, 7.206, 17.098], [7.103, 6.658, 17.11], [4.875, 6.09, 17.124], [2.65, 5.54, 17.103], [1.525, 1.08, 17.105], [7.656, 0.534, 17.111], [5.43, 8.323, 17.114], [3.2, 7.758, 17.108], [2.086, 3.308, 17.116], [8.208, 2.762, 17.127], [5.986, 2.196, 17.112], [3.754, 1.635, 17.114], [0.42, 4.989, 17.12], [6.544, 4.437, 17.123], [4.316, 3.864, 17.119], [8.042, 7.594, 18.888], [5.817, 7.036, 18.886], [3.589, 6.482, 18.899], [1.364, 5.927, 18.886], [0.244, 1.481, 18.9], [6.371, 0.916, 18.89], [4.146, 0.363, 18.886], [1.922, 8.151, 18.881], [0.802, 3.699, 18.893], [6.93, 3.141, 18.888], [4.696, 2.579, 18.904], [2.476, 2.03, 18.876], [7.484, 5.373, 18.889], [5.257, 4.814, 18.896], [3.033, 4.253, 18.888], [0.979, 7.209, 20.66], [7.101, 6.65, 20.654], [4.874, 6.094, 20.674], [2.653, 5.546, 20.649], [1.529, 1.09, 20.661], [7.659, 0.532, 20.667], [5.43, 8.322, 20.672], [3.205, 7.761, 20.67], [2.092, 3.31, 20.66], [8.212, 2.755, 20.665], [5.986, 2.197, 20.666], [3.756, 1.645, 20.655], [0.418, 4.989, 20.665], [6.544, 4.43, 20.669], [4.319, 3.869, 20.67], [8.045, 7.592, 22.444], [5.823, 7.038, 22.443], [3.597, 6.486, 22.44], [1.371, 5.928, 22.434], [0.247, 1.473, 22.438], [6.378, 0.92, 22.454], [4.157, 0.365, 22.45], [1.924, 8.156, 22.434], [0.8, 3.697, 22.431], [6.926, 3.138, 22.436], [4.698, 2.583, 22.447], [2.472, 2.036, 22.423], [7.49, 5.369, 22.433], [5.261, 4.811, 22.443], [3.036, 4.255, 22.439]]}}, {"contact_face": "(0001)", "contact_strains_percent": [-1.5, -5.2], "area_angstrom2": 87.1, "formula": "Be189In50P45", "electron_barrier_eV": 0.13, "hole_barrier_eV": 1.2, "interface_energy_J_per_m2": 1.32, "rough_electron_barriers_at_the_semiconductors_upper_and_lower_faces_from_the_field_in_its_middle_eV": [0.07, 0.2], "k_mesh": [6, 2, 1], "largest_force_eV_per_angstrom": 0.091, "relaxation_settled": true, "thickest_mixed_layer_angstrom": 0.0, "contact_atoms": 189, "contact_atoms_over_3.6_angstrom_from_the_semiconductors": 147, "structure_from_the_learned_potential": {"lattice_angstrom": [[4.174, 4.174, 0.0], [-12.523, 8.349, 0.0], [-3.7, 1.287, 45.496]], "species": ["Be", "Be", "Be", "Be", "Be", "Be", "Be", "Be", "Be", "Be", "Be", "Be", "Be", "Be", "Be", "Be", "Be", "Be", "Be", "Be", "Be", "Be", "Be", "Be", "Be", "Be", "Be", "Be", "Be", "Be", "Be", "Be", "Be", "Be", "Be", "Be", "Be", "Be", "Be", "Be", "Be", "Be", "In", "In", "In", "In", "In", "P", "P", "P", "P", "P", "In", "In", "In", "In", "In", "P", "P", "P", "P", "P", "In", "In", "In", "In", "In", "P", "P", "P", "P", "P", "In", "In", "In", "In", "In", "P", "P", "P", "P", "P", "In", "In", "In", "In", "In", "P", "P", "P", "P", "P", "In", "In", "In", "In", "In", "P", "P", "P", "P", "P", "In", "In", "In", "In", "In", "P", "P", "P", "P", "P", "In", "In", "In", "In", "In", "P", "P", "P", "P", "P", "In", "In", "In", "In", "In", "P", "P", "P", "P", "P", "In", "In", "In", "In", "In", "Be", "Be", "Be", "Be", "Be", "Be", "Be", "Be", "Be", "Be", "Be", "Be", "Be", "Be", "Be", "Be", "Be", "Be", "Be", "Be", "Be", "Be", "Be", "Be", "Be", "Be", "Be", "Be", "Be", "Be", "Be", "Be", "Be", "Be", "Be", "Be", "Be", "Be", "Be", "Be", "Be", "Be", "Be", "Be", "Be", "Be", "Be", "Be", "Be", "Be", "Be", "Be", "Be", "Be", "Be", "Be", "Be", "Be", "Be", "Be", "Be", "Be", "Be", "Be", "Be", "Be", "Be", "Be", "Be", "Be", "Be", "Be", "Be", "Be", "Be", "Be", "Be", "Be", "Be", "Be", "Be", "Be", "Be", "Be", "Be", "Be", "Be", "Be", "Be", "Be", "Be", "Be", "Be", "Be", "Be", "Be", "Be", "Be", "Be", "Be", "Be", "Be", "Be", "Be", "Be", "Be", "Be", "Be", "Be", "Be", "Be", "Be", "Be", "Be", "Be", "Be", "Be", "Be", "Be", "Be", "Be", "Be", "Be", "Be", "Be", "Be", "Be", "Be", "Be", "Be", "Be", "Be", "Be", "Be", "Be", "Be", "Be", "Be", "Be", "Be", "Be", "Be", "Be", "Be", "Be", "Be", "Be"], "cartesian_positions_angstrom": [[-1.077, 3.211, -17.408], [-1.28, 6.984, -17.403], [-3.25, 3.014, -17.405], [-5.644, 6.594, -17.394], [-0.074, 5.209, -17.4], [-8.018, 10.2, -17.397], [-10.205, 9.985, -17.399], [0.127, 1.442, -17.399], [3.308, 3.62, -17.396], [-3.448, 6.796, -17.389], [-5.838, 10.379, -17.39], [-7.82, 6.412, -17.388], [-9.017, 8.194, -17.383], [1.124, 3.419, -17.389], [-4.446, 4.808, -17.382], [-11.194, 7.996, -17.387], [2.116, 5.402, -17.386], [-4.644, 8.587, -17.375], [-2.258, 4.995, -17.379], [-6.819, 8.387, -17.377], [-6.626, 4.601, -17.366], [-4.418, 3.509, -15.644], [-0.061, 3.932, -15.644], [-7.964, 8.952, -15.64], [-12.338, 8.535, -15.628], [-3.592, 9.337, -15.599], [-4.614, 7.302, -15.599], [0.965, 5.927, -15.584], [-3.389, 5.534, -15.57], [-8.989, 6.932, -15.572], [-9.182, 10.71, -15.572], [1.164, 2.153, -15.569], [-1.028, 1.958, -15.567], [-1.225, 5.717, -15.541], [-6.99, 10.923, -15.538], [-5.595, 5.335, -15.532], [-6.789, 7.132, -15.523], [-5.795, 9.127, -15.515], [-10.166, 8.733, -15.519], [-2.228, 3.726, -15.516], [-2.416, 7.514, -15.497], [2.148, 4.145, -15.455], [-4.122, 4.247, -13.352], [-4.181, 8.344, -13.349], [-8.413, 8.266, -13.35], [0.566, 4.196, -13.251], [3.606, 4.115, -13.231], [0.038, 6.332, -11.855], [0.001, 2.076, -11.845], [-8.379, 10.342, -11.836], [-4.163, 6.293, -11.815], [-8.358, 6.218, -11.814], [-2.043, 6.284, -10.346], [-6.299, 10.413, -10.336], [-6.261, 6.262, -10.319], [-2.063, 2.153, -10.328], [-10.463, 10.367, -10.321], [2.088, 4.173, -8.915], [-6.251, 4.179, -8.86], [-6.266, 8.34, -8.856], [-2.071, 4.215, -8.851], [-10.45, 8.304, -8.842], [-0.029, -0.007, -7.383], [-4.171, 8.348, -7.379], [-8.357, 8.338, -7.368], [0.026, 4.182, -7.385], [-4.164, 4.185, -7.372], [0.001, 2.087, -5.919], [-8.348, 6.252, -5.905], [-8.353, 10.431, -5.91], [0.006, 6.265, -5.912], [-4.173, 6.267, -5.905], [-6.262, 10.436, -4.428], [-2.087, 6.262, -4.428], [-6.262, 6.262, -4.428], [2.087, 2.087, -4.428], [-2.087, 2.087, -4.428], [-10.436, 8.349, -2.952], [-6.262, 4.174, -2.952], [-6.262, 8.349, -2.952], [2.087, 4.174, -2.952], [-2.087, 4.174, -2.952], [-4.174, 8.349, -1.476], [0.0, 4.174, -1.476], [-4.174, 4.174, -1.476], [-8.349, 8.349, -1.476], [0.0, 0.0, -1.476], [-8.349, 6.262, 0.0], [0.0, 6.262, 0.0], [-4.174, 6.262, 0.0], [-8.349, 10.436, 0.0], [0.0, 2.087, 0.0], [-2.087, 6.262, 1.476], [2.087, 2.087, 1.476], [-2.087, 2.087, 1.476], [-6.262, 6.262, 1.476], [-6.262, 10.436, 1.476], [-6.262, 4.174, 2.952], [2.087, 4.174, 2.952], [-2.087, 4.174, 2.952], [-6.262, 8.349, 2.952], [-10.436, 8.349, 2.952], [0.0, 4.174, 4.428], [-8.349, 8.349, 4.428], [0.0, 0.0, 4.428], [-4.174, 4.174, 4.428], [-4.174, 8.349, 4.428], [-0.005, 6.26, 5.91], [-8.348, 10.436, 5.913], [-0.005, 2.085, 5.912], [-4.171, 6.262, 5.911], [-8.343, 6.263, 5.912], [2.083, 2.081, 7.374], [-6.256, 6.273, 7.377], [-6.259, 10.445, 7.374], [-2.096, 2.077, 7.376], [-2.089, 6.262, 7.38], [-2.096, 4.166, 8.865], [-6.257, 4.181, 8.866], [-6.25, 8.361, 8.869], [2.075, 4.163, 8.869], [-10.436, 8.349, 8.875], [-8.361, 12.512, 10.326], [-8.338, 8.368, 10.326], [-0.017, 4.141, 10.328], [-4.162, 8.386, 10.331], [-4.177, 4.175, 10.333], [-0.019, 6.238, 11.816], [-4.16, 6.284, 11.817], [-8.321, 6.297, 11.845], [-0.033, 2.058, 11.846], [-8.352, 10.441, 11.847], [-6.245, 10.549, 13.339], [-10.461, 10.327, 13.338], [-2.087, 6.255, 13.339], [-6.218, 6.4, 13.345], [-2.138, 1.929, 13.345], [-10.483, 8.414, 15.436], [1.842, 3.844, 15.449], [-6.112, 8.811, 15.478], [-2.536, 3.451, 15.518], [-0.342, 3.656, 15.535], [-3.926, 9.02, 15.536], [-3.731, 5.233, 15.538], [-4.713, 3.259, 15.538], [-8.296, 8.627, 15.543], [4.031, 4.055, 15.545], [-5.912, 5.03, 15.548], [-4.908, 7.038, 15.57], [0.636, 5.625, 15.571], [-2.746, 7.235, 15.58], [0.832, 1.852, 15.595], [-9.276, 6.636, 15.6], [-1.53, 5.426, 15.606], [-7.324, 10.6, 15.61], [-7.128, 6.833, 15.611], [-9.468, 10.414, 15.618], [-1.318, 1.658, 15.627], [1.794, 5.107, 17.367], [-11.518, 7.703, 17.37], [-9.33, 7.902, 17.37], [0.808, 3.126, 17.37], [-10.526, 9.685, 17.373], [2.997, 3.331, 17.372], [-2.584, 4.708, 17.37], [-7.149, 8.103, 17.372], [-1.378, 2.93, 17.373], [-3.567, 2.722, 17.372], [-2.78, 8.494, 17.372], [-4.961, 8.297, 17.372], [-1.579, 6.703, 17.374], [-6.153, 10.084, 17.379], [-5.954, 6.306, 17.378], [-3.769, 6.496, 17.38], [-4.764, 4.514, 17.384], [-8.142, 6.101, 17.399], [-0.387, 4.906, 17.405], [-8.338, 9.88, 17.411], [-0.184, 1.131, 17.415], [-4.732, 3.245, 19.174], [-1.554, 5.432, 19.175], [-2.545, 3.444, 19.167], [-5.927, 5.036, 19.168], [-2.745, 7.221, 19.173], [-3.74, 5.232, 19.175], [-3.939, 9.01, 19.18], [-4.931, 7.024, 19.175], [-9.304, 6.628, 19.18], [-6.124, 8.815, 19.162], [-7.118, 6.826, 19.179], [-10.496, 8.418, 19.157], [-7.316, 10.603, 19.183], [-8.31, 8.614, 19.185], [4.016, 4.041, 19.186], [-9.502, 10.405, 19.182], [-1.353, 1.656, 19.179], [1.829, 3.844, 19.16], [0.835, 1.856, 19.182], [0.635, 5.631, 19.177], [-0.358, 3.642, 19.181], [-1.579, 6.699, 20.958], [-2.573, 4.71, 20.956], [-3.566, 2.724, 20.958], [-2.772, 8.488, 20.957], [-3.766, 6.5, 20.958], [-4.76, 4.512, 20.96], [-4.959, 8.289, 20.96], [-5.952, 6.3, 20.959], [-6.15, 10.078, 20.961], [-7.144, 8.091, 20.959], [-8.139, 6.104, 20.964], [-11.516, 7.694, 20.96], [-8.336, 9.882, 20.968], [-9.331, 7.893, 20.96], [2.995, 3.321, 20.96], [-10.522, 9.681, 20.96], [1.802, 5.109, 20.957], [0.809, 3.122, 20.96], [-0.186, 1.136, 20.968], [-0.386, 4.911, 20.965], [-1.379, 2.923, 20.958], [-4.733, 3.242, 22.739], [-1.552, 5.429, 22.742], [-2.546, 3.442, 22.738], [-5.927, 5.032, 22.74], [-2.746, 7.218, 22.739], [-3.739, 5.23, 22.739], [-3.939, 9.008, 22.742], [-4.933, 7.019, 22.741], [-9.305, 6.623, 22.746], [-6.125, 8.81, 22.742], [-7.12, 6.821, 22.744], [-10.497, 8.413, 22.741], [-7.316, 10.599, 22.747], [-8.311, 8.611, 22.745], [4.016, 4.039, 22.745], [-9.502, 10.4, 22.746], [-1.352, 1.653, 22.743], [1.829, 3.84, 22.739], [0.835, 1.852, 22.745], [0.636, 5.628, 22.741], [-0.358, 3.64, 22.741], [-1.581, 6.694, 24.523], [-2.573, 4.709, 24.524], [-3.567, 2.722, 24.52], [-2.775, 8.484, 24.522], [-3.769, 6.497, 24.52], [-4.762, 4.508, 24.52], [-4.961, 8.285, 24.523], [-5.955, 6.297, 24.524], [-6.152, 10.074, 24.53], [-7.146, 8.087, 24.528], [-8.141, 6.099, 24.528], [-11.517, 7.691, 24.528], [-8.337, 9.877, 24.531], [-9.331, 7.888, 24.526], [2.996, 3.317, 24.525], [-10.522, 9.679, 24.529], [1.802, 5.107, 24.524], [0.808, 3.12, 24.524], [-0.186, 1.131, 24.529], [-0.387, 4.908, 24.525], [-1.379, 2.919, 24.52], [-4.735, 3.237, 26.301], [-1.554, 5.425, 26.325], [-2.548, 3.438, 26.301], [-5.93, 5.026, 26.31], [-2.749, 7.213, 26.3], [-3.742, 5.224, 26.297], [-3.943, 9.002, 26.306], [-4.937, 7.013, 26.307], [-9.308, 6.618, 26.316], [-6.129, 8.806, 26.315], [-7.123, 6.817, 26.312], [-10.498, 8.411, 26.312], [-7.318, 10.596, 26.315], [-8.313, 8.608, 26.312], [4.016, 4.038, 26.313], [-9.502, 10.399, 26.32], [-1.351, 1.653, 26.314], [1.829, 3.841, 26.306], [0.836, 1.851, 26.31], [0.636, 5.625, 26.3], [-0.357, 3.639, 26.303]]}, "structure_relaxed_in_r2scan": {"lattice_angstrom": [[4.174, 4.174, 0.0], [-12.523, 8.349, 0.0], [-3.7, 1.29, 45.475]], "species": ["Be", "Be", "Be", "Be", "Be", "Be", "Be", "Be", "Be", "Be", "Be", "Be", "Be", "Be", "Be", "Be", "Be", "Be", "Be", "Be", "Be", "Be", "Be", "Be", "Be", "Be", "Be", "Be", "Be", "Be", "Be", "Be", "Be", "Be", "Be", "Be", "Be", "Be", "Be", "Be", "Be", "Be", "In", "In", "In", "In", "In", "P", "P", "P", "P", "P", "In", "In", "In", "In", "In", "P", "P", "P", "P", "P", "In", "In", "In", "In", "In", "P", "P", "P", "P", "P", "In", "In", "In", "In", "In", "P", "P", "P", "P", "P", "In", "In", "In", "In", "In", "P", "P", "P", "P", "P", "In", "In", "In", "In", "In", "P", "P", "P", "P", "P", "In", "In", "In", "In", "In", "P", "P", "P", "P", "P", "In", "In", "In", "In", "In", "P", "P", "P", "P", "P", "In", "In", "In", "In", "In", "P", "P", "P", "P", "P", "In", "In", "In", "In", "In", "Be", "Be", "Be", "Be", "Be", "Be", "Be", "Be", "Be", "Be", "Be", "Be", "Be", "Be", "Be", "Be", "Be", "Be", "Be", "Be", "Be", "Be", "Be", "Be", "Be", "Be", "Be", "Be", "Be", "Be", "Be", "Be", "Be", "Be", "Be", "Be", "Be", "Be", "Be", "Be", "Be", "Be", "Be", "Be", "Be", "Be", "Be", "Be", "Be", "Be", "Be", "Be", "Be", "Be", "Be", "Be", "Be", "Be", "Be", "Be", "Be", "Be", "Be", "Be", "Be", "Be", "Be", "Be", "Be", "Be", "Be", "Be", "Be", "Be", "Be", "Be", "Be", "Be", "Be", "Be", "Be", "Be", "Be", "Be", "Be", "Be", "Be", "Be", "Be", "Be", "Be", "Be", "Be", "Be", "Be", "Be", "Be", "Be", "Be", "Be", "Be", "Be", "Be", "Be", "Be", "Be", "Be", "Be", "Be", "Be", "Be", "Be", "Be", "Be", "Be", "Be", "Be", "Be", "Be", "Be", "Be", "Be", "Be", "Be", "Be", "Be", "Be", "Be", "Be", "Be", "Be", "Be", "Be", "Be", "Be", "Be", "Be", "Be", "Be", "Be", "Be", "Be", "Be", "Be", "Be", "Be", "Be"], "cartesian_positions_angstrom": [[-1.069, 3.217, -17.388], [-1.271, 6.986, -17.393], [-3.245, 3.017, -17.39], [-5.636, 6.597, -17.383], [-0.07, 5.216, -17.392], [-8.015, 10.198, -17.39], [-10.196, 9.984, -17.385], [0.131, 1.444, -17.389], [3.319, 3.617, -17.38], [-3.445, 6.799, -17.378], [-5.832, 10.382, -17.377], [-7.818, 6.413, -17.384], [-9.011, 8.194, -17.379], [1.129, 3.42, -17.355], [-4.439, 4.813, -17.378], [-11.187, 7.995, -17.367], [2.119, 5.41, -17.353], [-4.635, 8.589, -17.375], [-2.257, 5.003, -17.365], [-6.815, 8.39, -17.368], [-6.621, 4.607, -17.353], [-4.434, 3.509, -15.65], [-0.079, 3.937, -15.635], [-7.974, 8.952, -15.642], [-12.344, 8.534, -15.62], [-3.609, 9.34, -15.596], [-4.626, 7.296, -15.602], [0.94, 5.931, -15.58], [-3.411, 5.538, -15.559], [-8.999, 6.92, -15.569], [-9.188, 10.699, -15.579], [1.149, 2.144, -15.551], [-1.033, 1.965, -15.552], [-1.244, 5.722, -15.524], [-7.002, 10.912, -15.519], [-5.613, 5.337, -15.513], [-6.802, 7.123, -15.512], [-5.816, 9.126, -15.498], [-10.179, 8.729, -15.496], [-2.239, 3.727, -15.491], [-2.423, 7.508, -15.488], [2.14, 4.146, -15.39], [-4.106, 4.214, -13.375], [-4.168, 8.34, -13.369], [-8.422, 8.289, -13.372], [0.527, 4.204, -13.28], [3.691, 4.133, -13.265], [0.035, 6.315, -11.848], [0.008, 2.087, -11.848], [-8.373, 10.365, -11.841], [-4.164, 6.279, -11.831], [-8.353, 6.23, -11.829], [-2.056, 6.268, -10.359], [-6.283, 10.422, -10.353], [-6.258, 6.259, -10.338], [-2.06, 2.142, -10.344], [-10.455, 10.381, -10.339], [2.091, 4.175, -8.902], [-6.253, 4.173, -8.866], [-6.265, 8.343, -8.862], [-2.073, 4.204, -8.848], [-10.445, 8.316, -8.846], [-0.022, -0.006, -7.391], [-4.171, 8.347, -7.391], [-8.352, 8.34, -7.381], [0.027, 4.18, -7.393], [-4.167, 4.181, -7.383], [0.001, 2.087, -5.909], [-8.348, 6.255, -5.901], [-8.352, 10.432, -5.904], [0.004, 6.265, -5.904], [-4.175, 6.266, -5.901], [-6.262, 10.436, -4.428], [-2.087, 6.262, -4.428], [-6.262, 6.262, -4.428], [2.087, 2.087, -4.428], [-2.087, 2.087, -4.428], [-10.436, 8.349, -2.952], [-6.262, 4.174, -2.952], [-6.262, 8.349, -2.952], [2.087, 4.174, -2.952], [-2.087, 4.174, -2.952], [-4.174, 8.349, -1.476], [0.0, 4.174, -1.476], [-4.174, 4.174, -1.476], [-8.349, 8.349, -1.476], [0.0, 0.0, -1.476], [-8.349, 6.262, 0.0], [0.0, 6.262, 0.0], [-4.174, 6.262, 0.0], [-8.349, 10.436, 0.0], [0.0, 2.087, 0.0], [-2.087, 6.262, 1.476], [2.087, 2.087, 1.476], [-2.087, 2.087, 1.476], [-6.262, 6.262, 1.476], [-6.262, 10.436, 1.476], [-6.262, 4.174, 2.952], [2.087, 4.174, 2.952], [-2.087, 4.174, 2.952], [-6.262, 8.349, 2.952], [-10.436, 8.349, 2.952], [0.0, 4.174, 4.428], [-8.349, 8.349, 4.428], [0.0, 0.0, 4.428], [-4.174, 4.174, 4.428], [-4.174, 8.349, 4.428], [-0.005, 6.261, 5.908], [-8.35, 10.437, 5.909], [-0.007, 2.086, 5.908], [-4.174, 6.263, 5.909], [-8.346, 6.264, 5.909], [2.082, 2.083, 7.386], [-6.259, 6.272, 7.391], [-6.26, 10.445, 7.387], [-2.096, 2.08, 7.39], [-2.09, 6.264, 7.393], [-2.097, 4.17, 8.868], [-6.262, 4.183, 8.87], [-6.258, 8.362, 8.871], [2.074, 4.166, 8.871], [-10.441, 8.352, 8.875], [-8.362, 12.511, 10.349], [-8.346, 8.371, 10.35], [-0.016, 4.148, 10.351], [-4.171, 8.379, 10.353], [-4.18, 4.177, 10.355], [-0.024, 6.244, 11.833], [-4.176, 6.284, 11.836], [-8.34, 6.296, 11.854], [-0.035, 2.062, 11.855], [-8.36, 10.442, 11.868], [-6.254, 10.538, 13.374], [-10.472, 10.365, 13.375], [-2.099, 6.271, 13.372], [-6.244, 6.368, 13.375], [-2.136, 1.988, 13.375], [-10.491, 8.404, 15.43], [1.832, 3.839, 15.455], [-6.121, 8.797, 15.469], [-2.548, 3.449, 15.518], [-0.353, 3.643, 15.517], [-3.934, 9.011, 15.519], [-3.743, 5.228, 15.535], [-4.721, 3.248, 15.535], [-8.305, 8.614, 15.521], [4.019, 4.042, 15.522], [-5.918, 5.017, 15.541], [-4.909, 7.026, 15.572], [0.622, 5.619, 15.571], [-2.758, 7.23, 15.584], [0.814, 1.841, 15.606], [-9.278, 6.622, 15.609], [-1.534, 5.413, 15.607], [-7.339, 10.588, 15.618], [-7.14, 6.822, 15.62], [-9.471, 10.401, 15.629], [-1.323, 1.646, 15.634], [1.799, 5.108, 17.368], [-11.511, 7.702, 17.353], [-9.328, 7.902, 17.357], [0.814, 3.124, 17.359], [-10.522, 9.684, 17.374], [2.999, 3.332, 17.365], [-2.577, 4.711, 17.365], [-7.14, 8.101, 17.362], [-1.375, 2.932, 17.371], [-3.562, 2.722, 17.366], [-2.773, 8.495, 17.363], [-4.954, 8.298, 17.36], [-1.574, 6.705, 17.376], [-6.146, 10.082, 17.38], [-5.946, 6.306, 17.378], [-3.762, 6.497, 17.378], [-4.756, 4.515, 17.372], [-8.135, 6.102, 17.396], [-0.381, 4.91, 17.391], [-8.334, 9.881, 17.404], [-0.181, 1.134, 17.405], [-4.728, 3.243, 19.166], [-1.547, 5.43, 19.165], [-2.544, 3.439, 19.156], [-5.921, 5.032, 19.156], [-2.743, 7.217, 19.159], [-3.736, 5.23, 19.166], [-3.934, 9.007, 19.168], [-4.925, 7.021, 19.166], [-9.298, 6.625, 19.171], [-6.12, 8.81, 19.152], [-7.114, 6.821, 19.168], [-10.492, 8.412, 19.146], [-7.312, 10.599, 19.17], [-8.306, 8.609, 19.167], [4.019, 4.038, 19.17], [-9.496, 10.402, 19.172], [-1.347, 1.654, 19.167], [1.831, 3.838, 19.15], [0.836, 1.853, 19.174], [0.638, 5.629, 19.167], [-0.355, 3.64, 19.164], [-1.579, 6.701, 20.953], [-2.572, 4.714, 20.95], [-3.568, 2.725, 20.951], [-2.772, 8.49, 20.947], [-3.766, 6.502, 20.952], [-4.758, 4.514, 20.954], [-4.955, 8.292, 20.949], [-5.952, 6.303, 20.95], [-6.148, 10.082, 20.955], [-7.145, 8.092, 20.951], [-8.137, 6.104, 20.959], [-11.518, 7.696, 20.948], [-8.336, 9.882, 20.961], [-9.329, 7.895, 20.949], [2.996, 3.323, 20.95], [-10.523, 9.685, 20.951], [1.801, 5.112, 20.949], [0.806, 3.123, 20.951], [-0.186, 1.136, 20.962], [-0.384, 4.913, 20.957], [-1.378, 2.924, 20.948], [-4.728, 3.243, 22.738], [-1.545, 5.429, 22.744], [-2.543, 3.439, 22.734], [-5.921, 5.031, 22.732], [-2.744, 7.217, 22.729], [-3.736, 5.23, 22.734], [-3.934, 9.008, 22.737], [-4.928, 7.019, 22.737], [-9.298, 6.623, 22.74], [-6.12, 8.808, 22.734], [-7.115, 6.819, 22.738], [-10.491, 8.41, 22.731], [-7.313, 10.598, 22.738], [-8.306, 8.61, 22.737], [4.02, 4.039, 22.739], [-9.496, 10.4, 22.741], [-1.346, 1.653, 22.737], [1.832, 3.838, 22.732], [0.836, 1.851, 22.74], [0.638, 5.628, 22.735], [-0.354, 3.641, 22.732], [-1.581, 6.702, 24.526], [-2.575, 4.712, 24.525], [-3.568, 2.724, 24.516], [-2.775, 8.488, 24.513], [-3.768, 6.5, 24.514], [-4.76, 4.514, 24.518], [-4.957, 8.29, 24.516], [-5.954, 6.302, 24.519], [-6.151, 10.081, 24.527], [-7.147, 8.09, 24.52], [-8.14, 6.101, 24.523], [-11.519, 7.695, 24.518], [-8.337, 9.879, 24.524], [-9.329, 7.894, 24.518], [2.996, 3.323, 24.517], [-10.524, 9.685, 24.521], [1.801, 5.112, 24.519], [0.806, 3.122, 24.519], [-0.186, 1.134, 24.524], [-0.383, 4.91, 24.52], [-1.376, 2.924, 24.514], [-4.729, 3.242, 26.306], [-1.548, 5.428, 26.338], [-2.545, 3.437, 26.306], [-5.926, 5.029, 26.307], [-2.748, 7.214, 26.294], [-3.739, 5.229, 26.298], [-3.94, 9.004, 26.303], [-4.933, 7.015, 26.307], [-9.304, 6.621, 26.313], [-6.123, 8.806, 26.311], [-7.119, 6.817, 26.31], [-10.494, 8.41, 26.306], [-7.315, 10.598, 26.31], [-8.309, 8.608, 26.306], [4.017, 4.038, 26.308], [-9.5, 10.402, 26.317], [-1.347, 1.655, 26.313], [1.832, 3.84, 26.306], [0.836, 1.852, 26.307], [0.638, 5.628, 26.3], [-0.355, 3.64, 26.295]]}}], "notes_on_the_results": {"notes": ["in cells 1 and 2 the two interfaces together are rich in the semiconductor's anions, as the search could choose among a face's endings and add atoms; a real contact with fewer to draw on could have another barrier", "at electron barriers under 0.09 eV the Fermi level is inside r²SCAN's own conduction band, whose electrons may hold the barrier up", "the search could add or remove atoms at the chemical potentials given, as if from a reservoir, and the interface energy includes what that gained; had the two crystals been their only source, with pure elements left over, the same cells would give 1.61 J/m², or less if those elements reacted in turn"]}, "run_times": ["structure search with the learned potential PET-MAD, 4 runs (180 to 284 atoms): 1,138 to 1,545 s each on 16 vCPUs (AMD EPYC).", "r²SCAN relaxation in our DFT code, 3 runs (180 to 284 atoms): 90 to 229 s each on 16 vCPUs (AMD EPYC, Intel Xeon).", "r²SCAN single point in our DFT code (180 atoms): 2,375 s on 16 vCPUs (Intel Xeon).", "r²SCAN single point in our DFT code (188 atoms): 125 s on 16 vCPUs (AMD EPYC).", "r²SCAN single point in our DFT code (284 atoms): 243 s on 60 vCPUs (AMD EPYC)."]}